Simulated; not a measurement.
{"formula": "La2Au4GeBi", "space_group": "P-3m1", "property": "Bader charges", "method": {"name": "r²SCAN, with Bader's analysis of the density", "program": "our DFT code", "known_error": "In our tests on over 100 crystals, our DFT code's and VASP's mean charges of an element differed by 0.01 e in the median, and by about 0.3 e at most, in perchlorates, where our DFT code's match a calculation with all the electrons."}, "notes": ["Sites are numbered by element in the order of the structure's list, and are given only where an element's atoms differ by 0.05 e or more.", "A Bader charge is not an oxidation state: in a salt it's usually smaller, and in an alloy it also counts how the atoms share the space.", "Our own script averages the atoms' charges, and gives any maximum of the density on a bond between two like atoms of a non-metal or metalloid to those atoms.", "Electrons between the atoms, as in an electride, count as an atom's unless the density has a maximum there.", "The values leave out spin–orbit coupling."], "structure": {"cell": {"a": 4.772, "c": 9.79}, "sites": [["La", "2d", "1/3", "2/3", 0.2423], ["Au", "2d", "1/3", "2/3", 0.6173], ["Au", "2d", "1/3", "2/3", 0.9151], ["Ge", "1a", 0, 0, 0], ["Bi", "1b", 0, 0, 0.5]], "relaxed_in": "r²SCAN", "starting_structure": "a calculated one from the Open Quantum Materials Database"}, "values": {"mean_charges_e": {"La": 1.7, "Au": -0.81, "Ge": -0.14, "Bi": -0.01}, "charges_of_unlike_sites_e": {"Au1": -0.86, "Au2": -0.76}, "mean_basin_volumes_Å3": {"La": 21.6, "Au": 24.7, "Ge": 23.0, "Bi": 28.2}}, "ground_state": {"method": "r²SCAN", "program": "our DFT code", "energy_above_hull_meV_per_atom": 87, "magnetic_order": "none"}, "run_times": {"this_property": ["Our DFT code, r²SCAN single point with Bader charges (8 atoms, 540 k-points): 23 s on 4 vCPUs (AMD EPYC)."]}}